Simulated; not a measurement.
{"formula": "RhRuSe4", "space_group": "P2_1/c", "property": "Mössbauer parameters", "of": {"nucleus": "99Ru"}, "method": {"name": "r²SCAN", "program": "dft", "known_error": "In our tests its isomer shifts missed 11 measured ones by 0.06 mm/s on average, of a range of 1.9."}, "notes": ["The parameters are for atoms at rest. Velocities are for the γ ray of 89.4 keV. The coupling is eQVzz, for the excited level's tabulated quadrupole moment Q of +231 mb (Stone, IAEA, INDC(NDS)-0833, 2021).", "The isomer shift is against Ru metal, from the density at the nucleus by a straight line that is fitted to the measured shifts of 11 sites. Four of those are complex ions, which we calculated in salts of our own choice. We haven't compared this nucleus's calculated couplings with measured ones."], "values": {"sites": {"Ru": {"isomer_shift_mm_per_s": -0.54, "quadrupole_coupling_mm_per_s": -0.35, "Vzz_1e21_V_per_m2": -4.54, "asymmetry": 0.22, "Vzz_axis": "at 57° to its shortest bond (to Se)"}}}, "structure": {"cell": {"a": 5.995, "b": 6.011, "c": 6.012, "beta": 90.01}, "sites": [["Rh", "2a", 0, 0, 0], ["Ru", "2d", 0.5, 0, 0.5], ["Se", "4e", 0.1254, 0.1209, 0.6203], ["Se", "4e", 0.3812, 0.6241, 0.6244]], "relaxed_in": "r²SCAN", "starting_structure": "a calculated one from the Alexandria database"}, "ground_state": {"method": "r²SCAN", "program": "dft", "energy_above_hull_meV_per_atom": 38, "magnetic_order": "none"}, "notes_on_the_results": {"notes": ["By Löwdin's projections, Ru's d orbitals hold 7.38 electrons, and dxy + dx²−y² − (dxz + dyz)/2 − dz² is −0.19, with z along the axis of Vzz. These counts move charge from anions to cations, so they compare only between sites with like neighbours, and to about 0.03 electron. A positive imbalance makes Vzz more positive, but uneven p orbitals, which aren't counted, often outweigh it."]}, "run_times": {"this_property": ["r²SCAN single point with electric field gradients, 2 runs (12 atoms): 16 s (392 k-points) and 30 s (896 k-points) on 16 vCPUs (AMD EPYC).", "r²SCAN single point (12 atoms, 392 k-points): 25 s on 16 vCPUs (AMD EPYC).", "Together these used 19 vCPU-minutes."]}}